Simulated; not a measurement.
{"formula": "Li2TeO4", "space_group": "P4_122", "property": "electric field gradients and quadrupole couplings", "method": {"name": "r²SCAN", "program": "dft", "known_error": "In our tests on 74 crystals, 83 quadrupole couplings of various elements lay typically 10% from the measured ones, and within 25% four times in five, though small ones can be far off."}, "notes": ["The gradients are for atoms at rest. Vzz is the tensor's principal value of largest size. A coupling is the size of eQVzz/h, for the isotope's tabulated quadrupole moment Q (Stone, IAEA, INDC(NDS)-0833, 2021). A site's number counts its element's sites in the structure's order.", "Spin–orbit coupling is left out, which can move the gradients at and beside Te. In our tests it moved some heavy elements' by next to nothing, and Bi's in Bi₂Se₃ by over half.", "The remaining notes are on the crystal's structure and ground state.", "The gap in r²SCAN is typically 20 to 30% too narrow, by our tests."], "caution": "Some of these results are doubtful; see the notes after them.", "values": {"sites": {"Li1": {"Vzz_1e21_V_per_m2": -0.103, "asymmetry": 0.64, "Vzz_axis": "at 39° to its shortest bond (to O)", "isotope": "7Li", "quadrupole_coupling_size_MHz": 0.1, "highest_NQR_line_MHz": 0.053}, "Li2": {"Vzz_1e21_V_per_m2": -0.126, "asymmetry": 0.94, "Vzz_axis": "at 35° to its shortest bond (to O)", "isotope": "7Li", "quadrupole_coupling_size_MHz": 0.122, "highest_NQR_line_MHz": 0.069}, "Te": {"Vzz_1e21_V_per_m2": -11.0, "asymmetry": 0.81}, "O1": {"Vzz_1e21_V_per_m2": 13.7, "asymmetry": 0.12, "isotope": "17O", "quadrupole_coupling_size_MHz": 8.47, "highest_NQR_line_MHz": 2.53}, "O2": {"Vzz_1e21_V_per_m2": -10.6, "asymmetry": 0.96, "isotope": "17O", "quadrupole_coupling_size_MHz": 6.58, "highest_NQR_line_MHz": 1.75}}}, "structure": {"cell": {"a": 6.036, "c": 8.305}, "sites": [["Li", "4a", 0, 0.2076, 0], ["Li", "4c", 0.2455, 0.2455, 0.375], ["Te", "4b", 0.5, 0.2299, 0], ["O", "8d", 0.0309, 0.2683, 0.7446], ["O", "8d", 0.2751, 0.4808, 0.9841]], "relaxed_in": "r²SCAN", "starting_structure": "a calculated one from the Materials Project"}, "ground_state": {"method": "r²SCAN", "program": "dft", "energy_above_hull_meV_per_atom": 0, "magnetic_order": "none"}, "notes_on_the_results": {"notes": ["Where the asymmetry is near 1, Vzz's sign and axis say little."]}, "run_times": {"this_property": ["r²SCAN single point with electric field gradients (28 atoms, 150 k-points): 24 s on 4 vCPUs (AMD EPYC)."]}}